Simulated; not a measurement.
{"formula": "SrCaZnN2", "space_group": "I4mm", "property": "a calculation that gave no result", "of": {"calculation": "a switching path"}, "method": {"name": "a switching path, for the crystal as relaxed in r²SCAN", "program": "The DFT code for the ground state"}, "notes": ["The remaining notes are on the crystal's structure and ground state.", "The gap in r²SCAN is typically 20 to 30% too narrow, by our tests."], "structure": {"cell": {"a": 3.733, "c": 12.611}, "sites": [["Sr", "2a", 0, 0, 0], ["Ca", "2a", 0, 0, 0.322], ["Zn", "2a", 0, 0, 0.658], ["N", "2a", 0, 0, 0.5134], ["N", "2a", 0, 0, 0.802]], "relaxed_in": "r²SCAN", "starting_structure": "a calculated one from the Open Quantum Materials Database"}, "ground_state": {"method": "r²SCAN", "program": "dft", "energy_above_hull_meV_per_atom": 33, "magnetic_order": "none"}, "notes_on_the_results": {"notes": ["The polarisation would be the change from a reference, a non-polar structure halfway to the reversed crystal, and each one that DFT was given couldn't be relaxed, or changed too far as it relaxed. The search found only far references, which take a large shear, or a shift of over 1.2 Å for some atom or 0.56 Å as a root mean square. A real crystal may well not switch by so long a route."]}, "run_times": {"this_calculation": ["r²SCAN relaxation (5 atoms, 120 k-points, 14 steps): 39 s on 4 vCPUs (Intel Xeon).", "r²SCAN relaxation (5 atoms, 245 k-points, 2 steps): 4 s on 16 vCPUs (AMD EPYC).", "r²SCAN single point (5 atoms, 567 k-points): 49 s on 4 vCPUs (Intel Xeon).", "Together these used 6.9 vCPU-minutes."]}}